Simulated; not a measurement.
{"formula": "RbTmO2", "space_group": "R-3m", "property": "refractive index and optical absorption", "method": {"name": "r²SCAN by independent particles, moved to HSE06's gap, without excitons, local fields, phonons or spin–orbit coupling", "program": "our DFT code"}, "notes": ["The 4f electrons of Tm are held in the core, so every transition from or to them is missing, and the real crystal can absorb light below these onsets.", "Coordinates of k are in the reciprocal axes of the conventional cell.", "The remaining notes are on the crystal's structure and ground state.", "Tm is calculated as trivalent, with its 4f electrons held in the core, so their moment and levels are left out. Its PAW file is pslibrary's, regenerated with an added f projector that was set by agreement with VASP.", "Tm's empty 4f level may really lie below the conduction band, and narrow the gap.", "The gap in r²SCAN is usually too narrow, unless a real 4f level lies inside it."], "structure": {"cell": {"a": 3.413, "c": 19.455}, "sites": [["Rb", "3a", 0, 0, 0], ["Tm", "3b", 0, 0, 0.5], ["O", "6c", 0, 0, 0.2244]], "relaxed_in": "r²SCAN", "starting_structure": "a measured one from the Crystallography Open Database"}, "values": {"refractive_index_at_long_wavelengths": 1.82, "electronic_permittivity": 3.31, "refractive_index_at_589_nm": 1.85, "refractive_index_at_589_nm_by_polarisation": {"across c": 1.86, "along c": 1.81}, "birefringence_at_long_wavelengths": 0.054, "birefringence_at_589_nm": 0.057, "abbe_number": 45, "onset_of_direct_absorption_at_1_per_μm_eV": 5.39, "onset_above_band_gap_eV": 0.23, "onset_of_direct_absorption_at_10_per_μm_eV": 5.68, "direct_absorption_at_589_nm_per_μm": 0, "efficiency_of_an_ideal_solar_cell_0.5_μm_thick_by_direct_absorption_percent": 0.0}, "ground_state": {"method": "r²SCAN", "program": "our DFT code", "energy_above_hull_meV_per_atom": 0, "magnetic_order_without_4f_moments": "none"}, "notes_on_the_results": {"notes": ["Every transition is moved up by 0.99 eV, which makes the least direct gap 5.37 eV, as in HSE06. The band gap in HSE06 is 5.16 eV, and without phonons nothing is absorbed between the two.", "The transition across r²SCAN's least direct gap, at the zone-boundary point k = (0, 0.5, 1), is weak: its Kane energy 2|p|²/m is 0.89 eV, as a mean over polarisations (0.46 across c and 1.8 along c). The first transition at that point whose mean Kane energy is 1 eV or more lies 3.00 eV higher.", "The polarisations' onsets lie close together: their spread, from where one reaches 1 per μm to where all do, is 0.05 eV.", "Up to 12 eV, the mean ε₂, smoothed, has peaks of 2.8 at 7.5 eV, 2.9 at 8.3 eV and 4.7 at 9.7 eV.", "The onsets share the error of HSE06's gap. In our tests on crystals other than halides to which it gave 4 to 6 eV, HSE06 missed 14 measured band gaps by 0.4 eV on average, nearly always too narrow, and 28 edges of absorption by as much, either way."], "on_the_method": {"known_error": "We have no test with 4f electrons held in the core, and in our tests on 54 other crystals with direct gaps over 1.2 eV, it missed the refractive index measured below the gap by 3% on average."}}, "run_times": {"this_property": ["Our DFT code, HSE06 single point with band energies (4 atoms, 100 k-points, bands at 3 k-points): 22 s on 16 vCPUs (AMD EPYC).", "Our DFT code, r²SCAN single point with independent-particle optics, 2 runs (4 atoms, 256 k-points): 5 s (1 k-point for the optics, 14 empty bands) and 27 s (20 empty bands) on 4 vCPUs (AMD EPYC).", "Together these used 8.0 vCPU-minutes."]}}